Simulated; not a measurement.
{"formula": "CaMg2Au4In", "space_group": "R-3m", "property": "electric field gradients and quadrupole couplings", "method": {"name": "r²SCAN", "program": "dft", "known_error": "These runs use's own PAW data, which differ from the ground state's."}, "notes": ["The gradients are for atoms at rest. Vzz is the tensor's principal value of largest size. A coupling is the size of eQVzz/h, for the isotope's tabulated quadrupole moment Q (Stone, IAEA, INDC(NDS)-0833, 2021). A site's number counts its element's sites in the structure's order.", "Spin–orbit coupling is left out, which can move the gradients at and beside Au and In. In our tests it moved some heavy elements' by next to nothing, and Bi's in Bi₂Se₃ by over half."], "caution": "Some of these results are doubtful; see the notes after them.", "structure": {"cell": {"a": 4.668, "c": 25.622}, "sites": [["Ca", "3a", 0, 0, 0], ["Mg", "6c", 0, 0, 0.245], ["Au", "6c", 0, 0, 0.1221], ["Au", "6c", 0, 0, 0.3901], ["In", "3b", 0, 0, 0.5]], "relaxed_in": "r²SCAN", "starting_structure": "a calculated one from the Alexandria database"}, "values": {"sites": {"Ca": {"Vzz_1e21_V_per_m2": -0.61, "asymmetry": 0.0, "isotope": "43Ca", "quadrupole_coupling_size_MHz": 0.597, "highest_NQR_line_MHz": 0.128}, "Mg": {"Vzz_1e21_V_per_m2": 1.67, "asymmetry": 0.0, "isotope": "25Mg", "quadrupole_coupling_size_MHz": 8.04, "highest_NQR_line_MHz": 2.41}, "Au1": {"Vzz_1e21_V_per_m2": 7.44, "asymmetry": 0.0, "Vzz_axis": "along c (along its bonds to Ca and Mg)", "isotope": "197Au", "quadrupole_coupling_size_MHz": 98.4, "highest_NQR_line_MHz": 49.2}, "Au2": {"Vzz_1e21_V_per_m2": -2.18, "asymmetry": 0.0, "Vzz_axis": "along c (towards a neighbouring In)", "isotope": "197Au", "quadrupole_coupling_size_MHz": 28.9, "highest_NQR_line_MHz": 14.4}, "In": {"Vzz_1e21_V_per_m2": 0.88, "asymmetry": 0.0, "isotope": "115In", "quadrupole_coupling_size_MHz": 16.4, "highest_NQR_line_MHz": 2.73}}}, "ground_state": {"method": "r²SCAN", "program": "dft", "energy_above_hull_meV_per_atom": 97, "magnetic_order": "none"}, "notes_on_the_results": {"notes": ["At Au2, a coarser mesh of k-points changes the gradient by 13%.", "By Löwdin's projections in the DFT code, Au1's d orbitals hold 9.75 electrons, and dxy + dx²−y² − (dxz + dyz)/2 − dz² is −0.01, with z along the axis of Vzz; Au2's d orbitals hold 9.75 electrons, and dxy + dx²−y² − (dxz + dyz)/2 − dz² is +0.02, with z along the axis of Vzz. These counts move charge from anions to cations, so they compare only between sites with like neighbours, and to about 0.03 electron. A positive imbalance makes Vzz more positive, but uneven p orbitals, which aren't counted, often outweigh it.", "The gradient at Au1 and Au2 is less sure than the known error says. Those of linear gold(I) were 11 to 38% too small, and those of square-planar gold(III) up to 1.9 mm/s off, most of all where the measured one is near zero.", "At Ca, Mg and In, a coarser mesh of k-points may change the gradient by up to a quarter, or by 0.04 × 10²¹ V/m² where it is small."]}, "run_times": {"this_property": ["r²SCAN single point with electric field gradients (8 atoms, 2,916 k-points): 83 s on 4 vCPUs (Intel Xeon).", "r²SCAN single point with electric field gradients on a coarser k-mesh as a check (8 atoms, 1,323 k-points): 64 s on 4 vCPUs (Intel Xeon).", "r²SCAN single point (8 atoms, 578 k-points): 48 s on 4 vCPUs (Intel Xeon).", "Together these used 13 vCPU-minutes."]}}